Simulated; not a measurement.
{"formula": "CaBiO3", "space_group": "R3", "property": "Seebeck coefficient against doping and temperature", "of": {"carriers": "electrons"}, "method": {"name": "Boltzmann equation at a constant relaxation time, on r²SCAN's bands with spin–orbit coupling", "program": "The DFT code and BoltzTraP2 26.3.1", "known_error": "In our only tests with gaps over 1 eV in r²SCAN, on three oxides and TiCoSb, whose gaps reach 2.2 eV, it fell short of all 14 measured coefficients, typically by a third."}, "notes": ["BoltzTraP2 interpolated the bands from 94 k-points that symmetry leaves distinct, and misses further points near the edges by about 1 meV.", "Each mass is that of one parabolic band with as many electrons and the same conductivity or Seebeck coefficient.", "The values without an axis are for grains of all orientations side by side.", "While one sign of carrier conducts, the coefficient depends on how the relaxation time changes with energy, and not on its length. The second set of values has scattering in proportion to the density of states, which in doped crystals missed measurements by more, nearly always falling short, and sometimes had the wrong sign.", "Doping only moves the Fermi level in the static crystal's bands, which is crude at 10²¹ per cm³. Phonon drag and polarons are left out, and whether the crystal can be so doped or so heated isn't calculated.", "The remaining notes are on the crystal's structure and ground state.", "The gap in r²SCAN is typically 20 to 30% too narrow, by our tests."], "caution": "Some of these results are doubtful; see the notes after them.", "structure": {"cell": {"a": 5.853, "c": 15.031}, "sites": [["Ca", "3a", 0, 0, 0], ["Ca", "3a", 0, 0, 0.2766], ["Bi", "3a", 0, 0, 0.4905], ["Bi", "3a", 0, 0, 0.78], ["O", "9b", 0.0572, 0.7138, 0.5566], ["O", "9b", 0.0695, 0.3779, 0.0656]], "relaxed_in": "r²SCAN", "starting_structure": "a calculated one from the Open Quantum Materials Database"}, "values": {"net_doping_per_cm3": [1e+18, 1e+19, 1e+20, 1e+21], "seebeck_coefficient_microvolt_per_K": {"300 K": [-740, -542, -346, -163], "600 K": [-796, -597, -399, -199], "900 K": [-809, -610, -412, -209]}, "seebeck_coefficient_with_scattering_by_density_of_states_microvolt_per_K": {"300 K": [-646, -448, -253, -88], "600 K": [-748, -549, -352, -161], "900 K": [-785, -587, -389, -191]}, "seebeck_coefficient_by_axis_microvolt_per_K": {"a": {"300 K": [-748, -550, -354, -167], "600 K": [-798, -599, -401, -200], "900 K": [-809, -611, -412, -209]}, "c": {"300 K": [-729, -531, -335, -157], "600 K": [-793, -594, -396, -197], "900 K": [-808, -610, -411, -209]}}, "conductivity_over_relaxation_time_1e18_per_ohm_m_s": {"300 K": [0.0058, 0.058, 0.57, 5.1], "600 K": [0.0036, 0.036, 0.36, 3.3], "900 K": [0.0026, 0.026, 0.25, 2.4]}, "conductivity_over_relaxation_time_by_axis_1e18_per_ohm_m_s": {"a": {"300 K": [0.005, 0.05, 0.5, 4.6], "600 K": [0.0033, 0.033, 0.32, 3.0], "900 K": [0.0023, 0.023, 0.23, 2.1]}, "c": {"300 K": [0.0074, 0.074, 0.73, 6.2], "600 K": [0.0044, 0.044, 0.44, 4.0], "900 K": [0.0031, 0.031, 0.31, 2.8]}}, "fermi_level_above_the_conduction_band_bottom_eV": {"300 K": [-0.15, -0.1, -0.03, 0.04], "600 K": [-0.38, -0.26, -0.14, -0.01], "900 K": [-0.62, -0.44, -0.26, -0.07]}, "conductivity_mass_in_electron_masses": {"300 K": [4.9, 4.9, 4.9, 5.5], "600 K": [7.7, 7.7, 7.8, 8.5], "900 K": [11, 11, 11, 12]}, "seebeck_mass_in_electron_masses": {"300 K": [6.8, 6.8, 6.8, 6.9], "600 K": [5.2, 5.2, 5.2, 4.8], "900 K": [3.8, 3.8, 3.8, 3.5]}, "highest_power_factor_over_relaxation_time_1e10_W_per_m_K2_s": {"300 K": 14, "600 K": 13, "900 K": 10}, "doping_at_that_power_factor_per_cm3": {"300 K": 9e+20, "600 K": 1e+21, "900 K": 1e+21}, "seebeck_coefficient_at_that_power_factor_microvolt_per_K": {"300 K": -168, "600 K": -199, "900 K": -209}, "gap_of_these_bands_eV": 2.01}, "ground_state": {"method": "r²SCAN", "program": "dft", "energy_above_hull_meV_per_atom": 12, "magnetic_order": "none"}, "notes_on_the_results": {"notes": ["The bands have a gap of 2.01 eV, against a gap of 2.02 eV without spin–orbit coupling.", "Within 0.3 eV of their bottom, the conduction bands have minima at Γ (one valley) and at the zone-boundary point k = (0, 0.5, 1) (3 valleys, 0.04 eV higher). Here k is in the reciprocal axes of the conventional cell. Valleys with a barrier of under 15 meV between them count as one.", "The highest power factor is sought among the dopings of 10¹⁷ to 10²¹ per cm³ that give the coefficient the carriers' own sign, and leave the Fermi level within 0.5 eV of the gap. At 600 and 900 K it is still rising at one of those limits.", "The remaining notes are on the crystal's structure and ground state.", "Another structure of this formula, one from OQMD in space group R3 too but with its atoms arranged differently, lies 12 meV per atom below the crystal."]}, "run_times": {"this_property": ["r²SCAN+SOC single point with band energies, 2 runs (10 atoms, 4×4×4 k-mesh): 14 s (bands at 56 k-points) and 17 s (bands at 78 k-points) on 16 vCPUs (AMD EPYC).", "BoltzTraP2, band interpolation and Boltzmann transport (10 atoms, 6 bands, 94 irreducible k-points): 5 s on 4 vCPUs (AMD EPYC).", "BoltzTraP2, band interpolation and search for valleys (10 atoms, 6 bands, 94 irreducible k-points): 3 s on 4 vCPUs (AMD EPYC).", "Together these used 8.8 vCPU-minutes."]}}